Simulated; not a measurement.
{"formula": "C10H14Cl2F5N3Ti", "space_group": "C2/c", "property": "relaxed structure and formation energy", "method": {"name": "r²SCAN+rVV10", "program": "dft", "known_error": "On molecular and organic crystals with hydrogen in our tests, none with a Hubbard U, it put 14 formation energies 0.1 eV per atom below their measured enthalpies, and made volumes 5% too small, on average. Its competing phases and elements may have used any of our builds. Put on one zero, their energies agreed within 0.13 meV per atom in nine of ten, but about one magnetic run in fifty ended in another state."}, "notes": ["The hull is built from a list of measured and predicted phases of these elements, in the same method. Most of those were relaxed by a learned potential and then loosely by DFT, which in a few left the potential's cell as it was.", "In our tests the cohesive energies of 22 transition metals missed by 0.4 eV per atom on average, and a compound carries its elements' errors in proportion.", "The formation energy leaves out zero-point energy, which matters with so much hydrogen, and in our tests those of compounds rich in N–H bonds lay 0.06 to 0.19 eV per atom below their measured enthalpies.", "The cohesive energy is relative to free atoms, and not to free molecules.", "An organic compound can lie far above the hull and still keep, since its bonds change only over high barriers.", "The groups are judged by their atoms' distances, and leave out bonds to metals.", "A label such as N1 counts that element's sites, in the structure's order.", "Our list of phases has no other structure of this formula, so none was compared.", "In a crystal of molecules, the gap in r²SCAN+rVV10 was typically 35 to 45% narrower than by G₀W₀ in our tests."], "values": {"formation_energy_eV_per_atom": -0.574, "energy_above_hull_meV_per_atom": 392, "cohesive_energy_eV_per_atom": 4.46, "band_gap_eV": 2.17, "gap_is_direct": true, "least_direct_gap_eV": 2.17, "density_g_per_cm3": 1.78, "volume_Å3_per_atom": 10.4, "magnetic_order": "none", "covalent_groups_of_non_metals_per_formula_unit": {"C6F5N": 1, "C2H7N": 2}, "dimensions_of_bonding": 0, "is_polar": false, "nearest_neighbours_Å": {"N–H": 1.02, "H–C": 1.09, "C–F": 1.33, "N–C": 1.35, "N–Ti": 1.72, "Ti–Cl": 2.34}, "neighbours": {"N1": "1 C at 1.35 Å and 1 Ti at 1.72 Å (C–N–Ti 180°)", "N2": "1 H at 1.02 Å, 2 C at 1.48 Å (C–N–C 110°) and 1 Ti at 2.20 Å", "H1, H3, H4, H5, H6 and H7": "1 C at 1.09 Å", "H2": "1 N at 1.02 Å, facing 1 F at 2.52 Å (N–H···F 140°)", "Ti": "3 N (1 at 1.72 and 2 at 2.20 Å) and 2 Cl at 2.34 Å [TiN₃Cl₂ square pyramid]", "C1": "1 N at 1.35 Å and 2 C at 1.41 Å", "C2, C3 and C4": "1 F at 1.33 to 1.34 Å and 2 C at 1.38 to 1.41 Å", "C5 and C6": "3 H at 1.09 Å and 1 N at 1.48 Å", "Cl": "1 Ti at 2.34 Å", "F1, F2 and F3": "1 C at 1.33 to 1.34 Å"}, "lowest_mixture_of_other_formulas": [{"formula": "(NH4)2TiF6", "space_group": "P-3m1", "share_of_atoms": 0.405, "formation_energy_eV_per_atom": -1.829, "structure_is_from": "the Materials Project"}, {"formula": "C", "share_of_atoms": 0.271}, {"formula": "NH4Cl", "space_group": "P-43m", "share_of_atoms": 0.171, "formation_energy_eV_per_atom": -0.706, "structure_is_from": "the Materials Project"}, {"formula": "(NH4)2TiCl6", "space_group": "P-3m1", "share_of_atoms": 0.081, "formation_energy_eV_per_atom": -1.077, "structure_is_by_analogy": true}, {"formula": "CH4", "space_group": "I-43m", "share_of_atoms": 0.071, "formation_energy_eV_per_atom": -0.258, "structure_is_from": "the Materials Project"}], "energy_above_that_mixture_meV_per_atom": 392}, "structure": {"cell": {"a": 15.203, "b": 15.32, "c": 6.617, "beta": 109.07}, "sites": [["N", "4e", 0, 0.1847, 0.25], ["N", "8f", 0.1109, 0.3265, 0.1144], ["H", "8f", 0.063, 0.4538, 0.0153], ["H", "8f", 0.0845, 0.3051, 0.9602], ["H", "8f", 0.1531, 0.447, 0.267], ["H", "8f", 0.1795, 0.4335, 0.0265], ["H", "8f", 0.1872, 0.2104, 0.2141], ["H", "8f", 0.2282, 0.302, 0.3812], ["H", "8f", 0.2494, 0.2952, 0.1345], ["Ti", "4e", 0, 0.2967, 0.25], ["C", "4e", 0, 0.0968, 0.25], ["C", "4e", 0, 0.9113, 0.25], ["C", "8f", 0.0789, 0.0428, 0.8664], ["C", "8f", 0.0785, 0.0475, 0.3658], ["C", "8f", 0.1276, 0.4212, 0.1048], ["C", "8f", 0.1995, 0.2803, 0.2166], ["Cl", "8f", 0.0999, 0.3476, 0.5777], ["F", "4e", 0, 0.8242, 0.25], ["F", "8f", 0.1549, 0.0861, 0.9828], ["F", "8f", 0.1555, 0.0889, 0.4838]], "relaxed_in": "r²SCAN+rVV10", "before_relaxation": {"source": "a measured one from the Crystallography Open Database", "space_group": "C2/c", "cell": {"a": 15.696, "b": 15.569, "c": 6.737, "beta": 109.69}, "sites": [["N", "4e", 0, 0.1888, 0.25], ["N", "8f", 0.106, 0.3267, 0.1134], ["H", "8f", 0.0666, 0.4517, 0.0471], ["H", "8f", 0.0822, 0.3078, 0.985], ["H", "8f", 0.1562, 0.4405, 0.257], ["H", "8f", 0.1645, 0.4302, 0.023], ["H", "8f", 0.1796, 0.2165, 0.2087], ["H", "8f", 0.2237, 0.3, 0.3536], ["H", "8f", 0.232, 0.2896, 0.1196], ["Ti", "4e", 0, 0.2983, 0.25], ["C", "4e", 0, 0.1015, 0.25], ["C", "4e", 0, 0.9204, 0.25], ["C", "8f", 0.077, 0.0353, 0.8595], ["C", "8f", 0.0767, 0.0528, 0.3602], ["C", "8f", 0.1248, 0.4198, 0.1099], ["C", "8f", 0.1924, 0.2793, 0.2064], ["Cl", "8f", 0.0991, 0.3462, 0.5745], ["F", "4e", 0, 0.8346, 0.25], ["F", "8f", 0.1523, 0.0782, 0.9695], ["F", "8f", 0.1524, 0.0937, 0.4722]]}}, "measured": ["Measured at 200 K: a = 15.696 Å, b = 15.569 Å, c = 6.737 Å and β = 109.69° (Adams et al., Inorganic Chemistry, 2005; COD 4301057). The relaxed volume is 6.0% smaller. In the measured cell, the relaxed fractional coordinates put every atom but H within 0.17 Å of its measured place, and every H within 0.28 Å. A measured place of H is often rough, above all where it was found with X-rays, which hardly see H and put it too near the atom that it is bonded to."], "notes_on_the_results": {"notes": ["DFT reaches this structure both by itself and after a learned potential has taken the relaxation's first steps. No distortion of lower symmetry was looked for, except any that an order of spins or orbitals brings, so the crystal may be unstable against one.", "Its volume ends 6% smaller than in the measured structure from which it began. The calculation leaves out thermal and zero-point expansion.", "The strongest bonds, judged by their lengths, form separate TiC₁₀N₃H₁₄Cl₂F₅ groups, and the shortest contact between those is H–H at 2.18 Å. Between atoms other than H it is C–F at 3.15 Å.", "The formation energy is relative to N₂ molecules, H₂ molecules, ω-Ti (lower in r²SCAN+rVV10 than its usual form), graphite, Cl₂ molecules and F₂ molecules.", "No moments survive from a start with parallel spins.", "The band gap is direct, at the zone-boundary point k = (0, 1, 0). The conduction bands are as low at Γ, to within 0.01 eV. Here k is in the reciprocal axes of the conventional cell."]}, "run_times": {"relaxation_and_ground_state": ["The learned potential PET-MAD, first guess at the structure, which DFT may not use (70 atoms): 44 s on 4 vCPUs (AMD EPYC).", "r²SCAN+rVV10 single point, 2 runs (70 atoms, 18 k-points, spin-polarised): 18 to 20 s each on 16 vCPUs (Intel Xeon).", "r²SCAN+rVV10 relaxation, 3 runs (70 atoms): from 14 s (12 k-points, 8 steps) to 53 s (75 k-points, 2 steps) on 16 vCPUs, summing to 90 s.", "r²SCAN+rVV10 single point with band energies, 2 runs (70 atoms, 18 k-points): 15 s (bands at 40 k-points) and 30 s (bands at 10 k-points) on 16 vCPUs.", "Together these used 49 vCPU-minutes."]}}